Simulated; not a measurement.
{"formula": "V6PtAl", "space_group": "Pm-3", "property": "magnetic ground state among collinear orders", "method": {"name": "r²SCAN", "program": "dft", "known_error": "On metals of V to Ni other than oxides and halides in our tests, it told rightly whether a magnet has a net moment or is an antiferromagnet in 82 of 96, made strong magnets' net moments 14% too large on average, and gave moments to 13 of 22 that have no magnetic order. Its competing phases and elements may have used any of our builds. Put on one zero, their energies agreed within 0.13 meV per atom in nine of ten, but about one magnetic run in fifty ended in another state."}, "notes": ["The moments are spins alone, and a site's is that within a sphere whose radius is about 0.4 of its atom's shortest bond.", "The values with spin–orbit coupling rest on a further run, with no atom moved and the spins started along c. All the others leave it out.", "Plain r²SCAN's moments in the antiferromagnetic metals that we tested were about right where the measured ones are large, but 1 to 2 μB too high where those are about 2 μB or less. Plain r²SCAN also gives moments, small or large, to many metals that have no magnetic order."], "caution": "Some of these results are doubtful; see the notes after them.", "structure": {"cell": {"a": 4.777}, "sites": [["V", "6f", 0.2487, 0, 0.5], ["Pt", "1a", 0, 0, 0], ["Al", "1b", 0.5, 0.5, 0.5]], "relaxed_in": "r²SCAN", "starting_structure": "a calculated one from the Open Quantum Materials Database"}, "values": {"magnetic_order": "antiferromagnetic", "kind_of_order_is_decided_in_this_method": false, "net_moment_μB_per_formula_unit": 0.0, "site_moments_μB": {"V": [0.23, -0.23]}, "with_spin_orbit": {"sizes_of_spin_moments_μB": {"V": 0.1}}, "without_it_on_the_same_k_points": {"sizes_of_spin_moments_μB": {"V": 0.21}}}, "ground_state": {"method": "r²SCAN", "program": "dft", "energy_above_hull_meV_per_atom": 37}, "notes_on_the_results": {"notes": ["The magnetic order is undecided, since the lowest states are too close to rank with confidence. The values are for one of them. Spins are opposed in all of the V–V pairs at 2.38 Å and in all at 2.40 Å. The spins form alternating (111) layers, 1.4 Å apart. DFT often gives a metal weak moments that the real one lacks, so this one's may not be real.", "This is the lowest state found from ten collinear starts. With the full k-points, and relaxed only where that promised a gain, this state lies 0.2 meV per V below the state without moments. Relaxing this order promised next to no gain, so its structure is the one to which the parallel start relaxed."]}}